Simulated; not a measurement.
{"formula": "C19H12CoN4O4", "space_group": "Cc", "property": "effective masses", "method": {"name": "r²SCAN+rVV10 without spin–orbit coupling or phonons, as the bare bands' conductivity masses, averaged over each edge's carriers at 300 K", "program": "The DFT code and BoltzTraP2 26.3.1"}, "notes": ["A carrier's mass is the harmonic mean over directions.", "The distance to the next band is the least at one k-point, among the states within 0.1 eV of the edge.", "A density-of-states mass is that of one band with both spins which would hold as many carriers.", "The moments are held in their order, which a real crystal may have lost at 300 K. Another order, even of nearly the same energy, can halve or double a heavy mass.", "Values are capped at 50 mₑ. A heavier mass is only rough, and the interpolation's noise can make it far too light.", "Coordinates of k are in the reciprocal axes of the conventional cell.", "The remaining notes are on the crystal's structure and ground state.", "Without a U, the gap in r²SCAN+rVV10 of a compound with moments on an open d shell can be several times too narrow.", "r²SCAN+rVV10 can choose the wrong magnetic order, or give one to a crystal that really has none."], "caution": "Some of these results are doubtful; see the notes after them.", "structure": {"cell": {"a": 9.929, "b": 23.45, "c": 7.774, "beta": 118.75}, "sites": [["Co", "4a", 0.0019, 0.1116, -0.008], ["C", "4a", 0.0083, 0.4353, 0.5863], ["C", "4a", 0.0154, 0.2925, 0.0529], ["C", "4a", 0.0218, 0.2336, 0.0794], ["C", "4a", 0.0814, 0.4489, 0.1506], ["C", "4a", 0.0827, 0.2072, 0.273], ["C", "4a", 0.1326, 0.1218, 0.4396], ["C", "4a", 0.1306, 0.2382, 0.4455], ["C", "4a", 0.1478, 0.4547, 0.6056], ["C", "4a", 0.185, 0.487, 0.1396], ["C", "4a", 0.1817, 0.1493, 0.6182], ["C", "4a", 0.182, 0.2085, 0.62], ["C", "4a", 0.2488, 0.4156, 0.5735], ["C", "4a", 0.2546, 0.0459, 0.0764], ["C", "4a", 0.3314, 0.4674, 0.1633], ["C", "4a", 0.4063, 0.0268, 0.0993], ["C", "4a", 0.3988, 0.2237, 0.2075], ["C", "4a", 0.4098, 0.2818, 0.2444], ["C", "4a", 0.4442, 0.0313, 0.6314], ["C", "4a", 0.453, 0.1859, 0.3645], ["O", "4a", 0.1671, 0.0093, 0.0869], ["O", "4a", 0.2209, 0.0988, 0.0455], ["O", "4a", 0.2153, 0.3644, 0.5283], ["O", "4a", 0.3825, 0.4167, 0.2115], ["N", "4a", 0.0866, 0.1499, 0.2717], ["N", "4a", 0.377, 0.4375, 0.5817], ["N", "4a", 0.4136, 0.4935, 0.6308], ["N", "4a", 0.4705, 0.3029, 0.4266], ["H", "4a", 0.0591, 0.3202, 0.1797], ["H", "4a", 0.1136, 0.4045, 0.1801], ["H", "4a", 0.1292, 0.0756, 0.4308], ["H", "4a", 0.1303, 0.2843, 0.4468], ["H", "4a", 0.2161, 0.1247, 0.7509], ["H", "4a", 0.2196, 0.2322, 0.7552], ["H", "4a", 0.3479, 0.2078, 0.0586], ["H", "4a", 0.3649, 0.0601, 0.6444], ["H", "4a", 0.3696, 0.3132, 0.1276], ["H", "4a", 0.4442, 0.1403, 0.3383], ["H", "4a", 0.4808, 0.1096, 0.0574], ["H", "4a", 0.5166, 0.4963, 0.1378]], "relaxed_in": "r²SCAN+rVV10", "starting_structure": "a measured one from the Crystallography Open Database"}, "values": {"electron_mass_mₑ": 3.7, "electron_masses_by_direction_mₑ": {"at 5° from c": 1.9, "at 5° from the normal to the bc plane": 5.5, "along b": 8.2}, "electron_mass_within_layers_mₑ": 2.9, "electron_density_of_states_mass_mₑ": 2.0, "effective_density_of_conduction_states_at_300_K_per_cm3": 6.9e+19, "conduction_bottom_at": "zone-boundary point k = (0, 1, 0)", "distance_to_the_next_conduction_band_of_its_spin_eV": 0.01, "distance_to_the_conduction_bottom_of_the_other_spin_eV": 0.1, "hole_mass_mₑ": 44, "hole_masses_by_direction_mₑ": {"at 10° from c": 21, "at 10° from the normal to the bc plane": "over 50", "along b": "over 50"}, "hole_mass_within_layers_mₑ": 32, "hole_density_of_states_mass_mₑ": 11, "effective_density_of_valence_states_at_300_K_per_cm3": 8.6e+20, "valence_top_at": "near k = (0.39, 0, −0.29)", "distance_to_the_next_valence_band_of_its_spin_eV": 0.0, "distance_to_the_valence_top_of_the_other_spin_eV": 0.09}, "ground_state": {"method": "r²SCAN+rVV10", "program": "dft", "energy_above_hull_meV_per_atom": 221, "magnetic_order": "ferromagnetic", "kind_of_order_is_decided_in_this_method": false}, "notes_on_the_results": {"notes": ["The valence band comes within 0.02 eV of its top at the zone-boundary point k = (0, 1, 0) too.", "Holes, whose edge lies at a point near k = (0.39, 0, −0.29): 21.1 mₑ at 10° from c, 65 at 10° from the normal to the bc plane and 200 along b, with a harmonic mean of 44.2. Within the layers the mass runs from 21.1 mₑ at 10° from c to 65 at 10° from the normal to the bc plane, with a harmonic mean of 31.8, or 29.7 with the heavier counted as 50. Their band comes within 0.02 eV of that edge at the zone-boundary point k = (0, 1, 0), where the gap counts as direct. Their density-of-states mass, that of one band with both spins which would hold as many carriers as all their valleys do, is 10.6 mₑ. At the edge's own wavevector, the next band of its spin lies 0.07 eV lower. Among the states within 0.1 eV of the edge, that vertical distance falls to zero. The other spin's edge lies about 0.09 eV lower.", "The gap of these bands, 1.59 eV, is well under HSE06's, 2.72, but HSE06 can overstate the gaps of such compounds, so either may be the nearer.", "The remaining notes are on the crystal's structure and ground state.", "The magnetic order is undecided, since the lowest states are too close to rank with confidence."], "on_the_method": {"known_error": "We have no test on magnets or on bands as narrow as its electrons' and holes', whose masses depend strongly on the functional, and whose real carriers often hop as small polarons."}}, "run_times": {"this_property": ["r²SCAN+rVV10 single point with band energies, 5 runs (80 atoms, 48 k-points, spin-polarised): from 56 s (bands at 1 k-point) to 7.2 min (bands at 320 k-points) on 16 vCPUs (AMD EPYC), summing to 19 min.", "BoltzTraP2, band interpolation and Boltzmann transport (80 atoms, 14 bands, 130 irreducible k-points): 3 s on 4 vCPUs (Intel Xeon).", "Together these used 5.1 vCPU-hours."]}}